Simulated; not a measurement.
{"formula": "Cu2Ti3Nb(PO4)6", "space_group": "R3", "property": "magnetic ground state among collinear orders", "method": {"name": "r²SCAN+U (U = 1.4 eV on Ti)", "program": "dft", "known_error": "On oxides and halides with a U in our tests, it told rightly whether a magnet has a net moment or is an antiferromagnet in 158 of 184, missed measured ordered moments by 0.3 μB on average, and gave an order to 10 of 11 that really have none. Its competing phases and elements may have used any of our builds. Put on one zero, their energies agreed within 0.13 meV per atom in nine of ten, but about one magnetic run in fifty ended in another state."}, "notes": ["The moments are spins alone, and a site's is that within a sphere whose radius is about 0.4 of its atom's shortest bond.", "A label such as Ti3 counts that element's sites, in the structure's order.", "r²SCAN binds monovalent Cu in oxides too weakly against divalent Cu and the metal, by about 0.1 eV for each Cu atom in our test against measurement. So it makes Cu₂O unstable against CuO and Cu, though the real one is stable.", "A U can give moments to a compound with one d electron that really has none, as it does the metal SrVO₃, and VO₂, whose ions really pair."], "caution": "Some of these results are doubtful; see the notes after them.", "structure": {"cell": {"a": 8.651, "c": 21.001}, "sites": [["Cu", "3a", 0, 0, 0.0004], ["Cu", "3a", 0, 0, 0.4974], ["Ti", "3a", 0, 0, 0.14], ["Ti", "3a", 0, 0, 0.3578], ["Ti", "3a", 0, 0, 0.6382], ["Nb", "3a", 0, 0, 0.8565], ["P", "9b", 0.0021, 0.715, 0.248], ["P", "9b", 0.0387, 0.3725, 0.4123], ["O", "9b", 0.0083, 0.2017, 0.6863], ["O", "9b", -0.0096, 0.8107, 0.1887], ["O", "9b", 0.0249, 0.1887, 0.4174], ["O", "9b", 0.0223, 0.832, 0.9167], ["O", "9b", 0.1456, 0.4779, 0.4722], ["O", "9b", 0.1497, 0.6736, 0.9748], ["O", "9b", 0.1639, 0.4835, 0.7468], ["O", "9b", 0.1678, 0.6978, 0.2429]], "relaxed_in": "r²SCAN+U (U = 1.4 eV on Ti)", "starting_structure": "a calculated one from the Materials Project"}, "values": {"magnetic_order": "ferromagnetic", "kind_of_order_is_decided_in_this_method": false, "net_moment_μB_per_formula_unit": 1.0, "magnetisation_T": 0.026, "site_moments_μB": {"Ti3": 0.66, "Nb": 0.04}, "list_of_orders": [{"order": "parallel spins", "energy_meV_per_magnetic_atom": 0}, {"order": "spins opposed in 1/3 of the Ti3–Ti3 pairs at 8.60 Å", "energy_meV_per_magnetic_atom": 0.1}, {"order": "spins opposed in 2/3 of the Ti3–Ti3 pairs at 8.60 Å", "energy_meV_per_magnetic_atom": 0.1}, {"order": "spins opposed in all of the Ti3–Ti3 pairs at 8.60 Å", "energy_meV_per_magnetic_atom": 0.2}]}, "ground_state": {"method": "r²SCAN+U", "program": "dft", "energy_above_hull_meV_per_atom": 57}, "notes_on_the_results": {"notes": ["By their coarse meshes of k-points, the list's energies can be several meV off.", "The magnetic order is undecided, since the lowest states are too close to rank with confidence. The values are for one of them. The spins lie 8.6 Å or more apart and hardly couple, so they would be paramagnetic at all but the lowest temperatures.", "This is the lowest state found from five collinear starts. The list's distances and energies, per magnetic atom, are from rougher runs with fewer k-points, on the structure relaxed from parallel spins. The list leaves out the state without moments, which lies at +546. The atoms that count as magnetic here are 1/3 of the Ti.", "The electrons with a U may settle in several states, and this is the lowest that a search found in this cell."]}}